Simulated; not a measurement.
{"formula": "C13H20O4", "space_group": "C2", "property": "effective masses", "method": {"name": "r²SCAN+rVV10 without spin–orbit coupling or phonons, as the bare bands' conductivity masses, averaged over each edge's carriers at 300 K", "program": "The DFT code and BoltzTraP2 26.3.1"}, "notes": ["A carrier's mass is the harmonic mean over directions.", "The distance to the next band is the least at one k-point, among the states within 0.1 eV of the edge.", "A density-of-states mass gives the effective density of states at 300 K, and can lie under the conductivity mass where a band isn't parabolic.", "Values are capped at 50 mₑ. A heavier mass is only rough, and the interpolation's noise can make it far too light.", "Coordinates of k are in the reciprocal axes of the conventional cell.", "The remaining notes are on the crystal's structure and ground state.", "In a crystal of molecules, the gap in r²SCAN+rVV10 was typically 35 to 45% narrower than by G₀W₀ in our tests."], "values": {"electron_mass_mₑ": 16, "electron_masses_by_direction_mₑ": {"along a": 8.7, "along b": 15, "normal to the ab plane": "over 50"}, "electron_density_of_states_mass_mₑ": 14, "effective_density_of_conduction_states_at_300_K_per_cm3": 1.3e+21, "conduction_bottom_at": "zone-boundary point k = (0.5, 0.5, −0.5)", "distance_to_the_next_conduction_band_eV": 0.04, "hole_mass_mₑ": 7.2, "hole_masses_by_direction_mₑ": {"along a": 4.0, "along b": 5.9, "normal to the ab plane": "over 50"}, "hole_density_of_states_mass_mₑ": 6.5, "effective_density_of_valence_states_at_300_K_per_cm3": 4.2e+20, "valence_top_at": "zone-boundary point k = (1, 0, 0)", "distance_to_the_next_valence_band_eV": 0.06}, "structure": {"cell": {"a": 9.904, "b": 8.168, "c": 15.777, "beta": 103.79}, "sites": [["C", "4c", 0.0826, 0, 0.1429], ["C", "4c", 0.1155, 0.5659, 0.8742], ["C", "4c", 0.1809, 0.9061, 0.0997], ["C", "4c", 0.1882, 0.444, 0.0214], ["C", "4c", 0.1957, 0.3578, 0.3351], ["C", "4c", 0.2015, 0.3612, 0.4964], ["C", "4c", 0.2019, 0.3635, 0.6571], ["C", "4c", 0.2106, 0.855, 0.4103], ["C", "4c", 0.213, 0.8363, 0.2511], ["C", "4c", 0.2135, 0.861, 0.5723], ["C", "4c", 0.2115, 0.3397, 0.8221], ["C", "4c", 0.2218, 0.8604, 0.7347], ["C", "4c", 0.2391, 0.5206, 0.9464], ["H", "4c", 0.1213, 0.2685, 0.6437], ["H", "4c", 0.1325, 0.5343, 0.051], ["H", "4c", 0.1222, 0.8121, 0.0575], ["H", "4c", 0.1171, 0.3425, 0.9986], ["H", "4c", 0.1237, 0.4618, 0.3259], ["H", "4c", 0.1301, 0.248, 0.3266], ["H", "4c", 0.1301, 0.2563, 0.4852], ["H", "4c", 0.1354, 0.9558, 0.3992], ["H", "4c", 0.1352, 0.4707, 0.4878], ["H", "4c", 0.1433, 0.7548, 0.5621], ["H", "4c", 0.1459, 0.9694, 0.5636], ["H", "4c", 0.1491, 0.7417, 0.4008], ["H", "4c", 0.1478, 0.4811, 0.6531], ["H", "4c", 0.1498, 0.757, 0.7275], ["H", "4c", 0.1562, 0.7205, 0.2463], ["H", "4c", 0.159, 0.9716, 0.7313], ["H", "4c", 0.1631, 0.2235, 0.8314], ["H", "4c", 0.1998, 0.129, 0.0301], ["H", "4c", 0.209, 0.3541, 0.2001], ["H", "4c", 0.2226, 0.9003, 0.9292], ["O", "4c", 0.0041, 0.0988, 0.891], ["O", "4c", 0.0327, 0.6743, 0.8744], ["O", "4c", 0.1024, 0.4635, 0.8056], ["O", "4c", 0.1078, 0.9645, 0.2283]], "relaxed_in": "r²SCAN+rVV10", "starting_structure": "a measured one from the Crystallography Open Database"}, "ground_state": {"method": "r²SCAN+rVV10", "program": "dft", "energy_above_hull_meV_per_atom": 120, "magnetic_order": "none"}, "notes_on_the_results": {"notes": ["Electrons, whose edge lies at the zone-boundary point k = (0.5, 0.5, −0.5): 8.66 mₑ along a, 14.6 along b and 4700 normal to the ab plane, with a harmonic mean of 16.3. Their density-of-states mass, with all bands and valleys, is 14.2 mₑ. At the edge's own wavevector, the next band lies 0.25 eV higher. Among the states within 0.1 eV of the edge, that vertical distance falls to about 0.04 eV.", "Holes, whose edge lies at the zone-boundary point k = (1, 0, 0): 4.00 mₑ along a, 5.93 along b and 10000 normal to the ab plane, with a harmonic mean of 7.17. Their density-of-states mass, with all bands and valleys, is 6.50 mₑ. At the edge's own wavevector, the next band lies 0.16 eV lower. Among the states within 0.1 eV of the edge, that vertical distance falls to about 0.06 eV.", "The remaining notes are on the crystal's structure and ground state.", "Its volume ends 5% smaller than in the measured structure from which it began. The calculation leaves out thermal and zero-point expansion."], "on_the_method": {"known_error": "We have no test on crystals of molecules or on bands as narrow as its electrons' and holes', whose masses depend strongly on the functional, and whose real carriers often hop as small polarons."}}, "run_times": {"this_property": ["r²SCAN+rVV10 single point with band energies, 4 runs (74 atoms, 16 k-points): from 26 s (bands at 32 k-points) to 1.9 min (bands at 320 k-points) on 16 vCPUs, summing to 5.2 min.", "BoltzTraP2, band interpolation and Boltzmann transport (74 atoms, 8 bands, 209 irreducible k-points): 3 s on 4 vCPUs (AMD EPYC).", "Together these used 84 vCPU-minutes."]}}